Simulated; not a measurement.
{"formula": "Bi4GeTe7", "space_group": "P-3m1", "property": "Seebeck coefficient against doping and temperature", "of": {"carriers": "holes"}, "method": {"name": "Boltzmann equation at a constant relaxation time, on r²SCAN's bands with spin–orbit coupling and without rVV10", "program": "The DFT code and BoltzTraP2 26.3.1", "known_error": "In our tests on six undoped semimetals at 300 K, it had the wrong sign in four, and missed the measured coefficients by 9 to 177 μV/K. In later tests with the DFT code on ScAs and WSi₂, whose bands overlap by over 1 eV, it had the right signs, and missed their small coefficients by up to 7 μV/K. In our tests on 18 doped crystals with gaps under 1 eV in r²SCAN, it missed 76 measured coefficients by 24 μV/K in the median, and nine in ten by under 100. Our checks add no k-points between the lines that a note describes, so a value can occasionally be off by several times what they show, above all where many bands cross near an edge, as in a supercell."}, "notes": ["Each mass is that of one parabolic band with as many holes and the same conductivity or Seebeck coefficient. Those are of the holes alone, and count the undoped crystal's own among them. The Seebeck mass is null where no such band was found.", "The values without an axis are for grains of all orientations side by side.", "While one sign of carrier conducts, the coefficient depends on how the relaxation time changes with energy, and not on its length. The second set of values has scattering in proportion to the density of states, which in doped crystals missed measurements by more, nearly always falling short, and sometimes had the wrong sign.", "The highest power factor is sought among the dopings of 10¹⁷ to 10²¹ per cm³ that give the coefficient the carriers' own sign, and leave the Fermi level within 0.5 eV of the gap.", "Doping only moves the Fermi level in the static crystal's bands, which is crude at 10²¹ per cm³. Phonon drag and polarons are left out, and whether the crystal can be so doped or so heated isn't calculated.", "The remaining notes are on the crystal's structure and ground state.", "Without spin–orbit coupling, the gap in r²SCAN+rVV10 of a compound of Pb, Bi or Po can be far wider than the real one, as it is in PbTe and Bi₂Te₃.", "With spin–orbit coupling a gap in r²SCAN+rVV10 is usually too narrow, so it needn't be nearer the real one than the gap without."], "caution": "Some of these results are doubtful; see the notes after them.", "structure": {"cell": {"a": 4.359, "c": 24.436}, "sites": [["Bi", "2d", "1/3", "2/3", 0.1523], ["Bi", "2d", "1/3", "2/3", 0.4159], ["Ge", "1a", 0, 0, 0], ["Te", "1b", 0, 0, 0.5], ["Te", "2c", 0, 0, 0.2231], ["Te", "2d", "1/3", "2/3", 0.6549], ["Te", "2d", "1/3", "2/3", 0.9329]], "relaxed_in": "r²SCAN+rVV10", "starting_structure": "a calculated one from the Materials Project"}, "values": {"net_doping_per_cm3": [1e+18, 1e+19, 1e+20, 1e+21], "seebeck_coefficient_microvolt_per_K": {"300 K": [53, 206, 128, null], "600 K": [34, 93, 174, null], "900 K": [6, 24, 138, null]}, "seebeck_coefficient_with_scattering_by_density_of_states_microvolt_per_K": {"300 K": [-8, 6, 33, null], "600 K": [-37, -29, 15, null], "900 K": [-47, -46, -25, -22]}, "seebeck_coefficient_by_axis_microvolt_per_K": {"a": {"300 K": [41, 193, 123, 0], "600 K": [13, 71, 167, 38], "900 K": [-15, 2, 120, 77]}, "c": {"300 K": [282, 358, 153, null], "600 K": [277, 295, 214, null], "900 K": [null, null, null, null]}}, "conductivity_over_relaxation_time_1e18_per_ohm_m_s": {"300 K": [0.55, 1.1, 9.6, null], "600 K": [2.3, 2.5, 7.1, null], "900 K": [4.9, 4.9, 6.6, null]}, "conductivity_over_relaxation_time_by_axis_1e18_per_ohm_m_s": {"a": {"300 K": [0.78, 1.6, 12, 38], "600 K": [3.2, 3.3, 8.9, 35], "900 K": [6.7, 6.7, 8.3, 30]}, "c": {"300 K": [0.078, 0.27, 4.6, null], "600 K": [0.57, 0.73, 3.4, null], "900 K": [null, null, null, null]}}, "undoped_seebeck_coefficient_microvolt_per_K": {"300 K": 4, "600 K": 27, "900 K": 4}, "undoped_seebeck_coefficient_with_scattering_by_density_of_states_microvolt_per_K": {"300 K": -15, "600 K": -38, "900 K": -48}, "undoped_seebeck_coefficient_by_axis_microvolt_per_K": {"a": {"300 K": -6, "600 K": 6, "900 K": -16}, "c": {"300 K": 229, "600 K": 274, "900 K": null}}, "undoped_conductivity_over_relaxation_time_1e18_per_ohm_m_s": {"300 K": 0.54, "600 K": 2.3, "900 K": 4.9}, "undoped_conductivity_over_relaxation_time_by_axis_1e18_per_ohm_m_s": {"a": {"300 K": 0.78, "600 K": 3.2, "900 K": 6.8}, "c": {"300 K": 0.07, "600 K": 0.55, "900 K": null}}, "undoped_carriers_of_each_sign_per_cm3": {"300 K": 2.1e+18, "600 K": 1.4e+19, "900 K": 4.1e+19}, "fermi_level_below_the_valence_band_top_eV": {"300 K": [0.01, 0.05, 0.15, 0.31], "600 K": [-0.02, 0.0, 0.1, 0.29], "900 K": [-0.05, -0.04, 0.04, 0.26]}, "conductivity_mass_in_electron_masses": {"300 K": [0.24, 0.27, 0.29, null], "600 K": [0.37, 0.37, 0.41, null], "900 K": [0.57, 0.57, 0.61, null]}, "seebeck_mass_in_electron_masses": {"300 K": [0.43, 0.61, 1.1, null], "600 K": [0.87, 0.88, 0.95, null], "900 K": [0.98, 0.98, 1.0, null]}, "highest_power_factor_over_relaxation_time_1e10_W_per_m_K2_s": {"300 K": null, "600 K": null, "900 K": null}, "doping_at_that_power_factor_per_cm3": {"300 K": null, "600 K": null, "900 K": null}, "seebeck_coefficient_at_that_power_factor_microvolt_per_K": {"300 K": null, "600 K": null, "900 K": null}, "gap_of_these_bands_eV": 0.0}, "ground_state": {"method": "r²SCAN+rVV10", "program": "dft", "energy_above_hull_meV_per_atom": 11, "magnetic_order": "none"}, "notes_on_the_results": {"notes": ["The undoped crystal's own electrons and holes change the coefficient by 10 μV/K or more up to 10¹⁹ per cm³ at 300 K, up to 10²⁰ at 600 K and up to 10²⁰ at 900 K, and the second set's often at heavier doping and lower temperature too. Those values hang on the gap, and on giving electrons and holes the same relaxation time. r²SCAN can close a real gap. HSE06 gives these bands a gap of 0.01 eV.", "The bands have next to no gap or overlap, against a gap of 0.81 eV without spin–orbit coupling. A narrow gap or an overlap can change much with the method, and these results with it.", "The sums count the calculated bands' states within 1.2 eV of the band edges, with BoltzTraP2's limit on the Fermi function's argument (fd._FD_XMAX) set to 60. For the second set, our script finds the mean squared velocity at each energy in bins of 0.005 meV, on up to eight randomly shifted k-meshes.", "BoltzTraP2 interpolated the bands from 737 k-points that symmetry leaves distinct, and misses further points near the edges by about 2 meV. The crystal's lattice planes lie up to 24.4 Å apart, so each k-point near a band edge was put on a line of 16 across the zone, at right angles to those planes. As a check, the sums were repeated with lines of half as many, and with a Fourier series that is smoother from one line to the next, and on a coarser mesh of the interpolated bands, each time with other random shifts. That changes the given tables of Seebeck coefficients and conductivities by 5% or less, with a coefficient's size taken as at least 86 μV/K and at most 500. Any that it changes by over 5%, or doesn't give, is null, as is an axis's coefficient wherever its conductivity is. So is any mass or power factor that rests on one, or itself changes by over 10%, or whose best doping isn't settled.", "The undoped values hang on the gap, and the coefficient above all on the assumption that electrons and holes have the same relaxation time. At 300, 600 and 900 K the two sets disagree even in its sign, so the bands alone don't settle it."]}, "run_times": {"this_property": ["r²SCAN single point, 2 runs (12 atoms): 7 s (27 k-points) and 13 s (144 k-points) on 4 vCPUs (AMD EPYC).", "r²SCAN single point with band energies (12 atoms, 98 k-points, bands at 39 k-points): 8 s on 16 vCPUs (AMD EPYC).", "r²SCAN single point with band energies (12 atoms, 98 k-points, bands at 3 k-points): 11 s on 4 vCPUs (AMD EPYC).", "r²SCAN+SOC single point with band energies, 7 runs (12 atoms, 98 k-points): from 19 s (bands at 3 k-points) to 7.7 min (bands at 212 k-points) on 16 vCPUs, summing to 17 min.", "BoltzTraP2, band interpolation and Boltzmann transport, 4 runs (12 atoms, 13 bands): from 21 s (373 irreducible k-points) to 51 s (737 irreducible k-points) on 4 vCPUs (Intel Xeon), summing to 2.6 min.", "Together these used 4.8 vCPU-hours."]}}